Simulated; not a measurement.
{"formula": "La2CoC", "space_group": "Immm", "property": "magnetic ground state among collinear orders", "method": {"name": "r²SCAN+rVV10", "program": "dft", "known_error": "On metals of V to Ni other than oxides and halides in our tests, it told rightly whether a magnet has a net moment or is an antiferromagnet in 82 of 96, made strong magnets' net moments 14% too large on average, and gave moments to 13 of 22 that have no magnetic order. Its competing phases and elements may have used one too. Put on one zero, their energies agreed within 0.13 meV per atom in nine of ten, but about one magnetic run in fifty ended in another state."}, "notes": ["The moments are spins alone, and a site's is that within a sphere whose radius is about 0.4 of its atom's shortest bond.", "r²SCAN puts the magnetic metals Cr, Fe and Co too low in energy beside many of their compounds, so one that has been made can seem unstable, most of all where that element is among its competing phases.", "Plain r²SCAN's moments in the antiferromagnetic metals that we tested were about right where the measured ones are large, but 1 to 2 μB too high where those are about 2 μB or less. Plain r²SCAN also gives moments, small or large, to many metals that have no magnetic order."], "caution": "Some of these results are doubtful; see the notes after them.", "values": {"magnetic_order": "antiferromagnetic", "kind_of_order_is_decided_in_this_method": true, "net_moment_μB_per_formula_unit": 0.0, "site_moments_μB": {"Co": [0.45, -0.45]}, "list_of_orders": [{"order": "the ground state's order (spins opposed in none of the Co–Co pairs at 3.61 Å, none at 3.77 Å and all at 7.68 Å)", "energy_meV_per_magnetic_atom": -37}, {"order": "spins opposed in all of the Co–Co pairs at 3.61 Å, all at 3.77 Å and half at 7.68 Å (0.9 μB on Co)", "energy_meV_per_magnetic_atom": -15.8}, {"order": "spins opposed in all of the Co–Co pairs at 3.61 Å, none at 3.77 Å and half at 7.68 Å (0.7 μB on Co)", "energy_meV_per_magnetic_atom": -10.4}, {"order": "no moments", "energy_meV_per_magnetic_atom": 0}]}, "structure": {"cell": {"a": 3.621, "b": 3.766, "c": 14.248}, "sites": [["La", "4i", 0, 0, 0.3756], ["Co", "2a", 0, 0, 0], ["C", "2b", 0, 0.5, 0.5]], "relaxed_in": "r²SCAN+rVV10", "starting_structure": "a calculated one from the Alexandria database"}, "ground_state": {"method": "r²SCAN+rVV10", "program": "dft", "energy_above_hull_meV_per_atom": 17}, "notes_on_the_results": {"notes": ["By their coarse meshes of k-points, the list's energies can be several meV off.", "Spins are parallel out to 7.53 Å, and opposed in all of the Co–Co pairs at 7.59 Å and in none at 8.16 Å. The spins form alternating (001) layers, 7.1 Å apart.", "This is the lowest state found from seven collinear starts. The list's distances and energies, per Co, are from rougher runs with fewer k-points, on the structure relaxed from parallel spins. With the two compared states relaxed and with the full k-points, this state lies 47 meV per Co below the state without moments."]}}